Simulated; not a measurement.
{"film": "amorphous In–Ga oxide (In:Ga = 1:1)", "defect": "one added H", "series": "Added H atoms in amorphous In–Ga oxide (In:Ga = 1:1), from site to site", "method": "Plane-wave PAW DFT in our DFT code, at the one k-point (¼, ¼, ¼) and at the film's own fixed lattice. r²SCAN found the structures, with the middle of a smooth cutoff at 330 eV in the searches and then at 540 eV. HSE06, DD-PBE0 and HISS are single points at those structures, at 510 eV. DD-PBE0 has 1/ε∞ = 0.275 of exact exchange, by the film's calculated ε∞, and HISS is a double range-separated hybrid. An even number of electrons was relaxed without spin, and then tested for a lower magnetic state in r²SCAN, but in the hybrids only at saddles with a narrow gap. \"HSE06, relaxed\" is no single point, but has each structure converged again in HSE06. At each charge DFT relaxed starting structures about the site, and for a full shell that stayed there a learned potential proposed more. The lowest form at the site was taken, which needn't be the lowest in the cell. Where hops were searched, it then settled, step by step, into any lower minimum that it reaches with its electrons kept, either over less than 0.2 eV or, if that minimum is no hop away, by a way no higher than its lowest hop. Values are for the settled form unless they say otherwise. H was searched throughout one sphere, of radius 3.5 Å about an O, so its forms lie at different places. At +1 it's a hydroxyl. At −1 it was searched as H⁻ on metal, and separately as a hydroxyl beside two electrons that metals trap within 4.2 Å of the H, and a level takes the lower of those in each method unless it says otherwise. That second search mostly began by drawing two metals together as the O between them made way. It had no learned potential, hops or settling, so how fast its form arises is unknown, and charge 0 wasn't started from it. A hop moves an O or H by over 1.5 Å to another site, or changes what an H is bonded to. It keeps any trapped electrons at every minimum and saddle on its way, and in r²SCAN has a barrier back of at least 0.15 eV. Its barrier is r²SCAN's highest saddle over the start, with no zero-point energy or correction for images. Where it has several, those within 0.1 eV of that one were tested too, and some lower ones, as where its prefactor is large. Its rate adds the waiting time over any of them that lengthens the wait by a quarter or more in some method. An untested one may still be the slowest. A rate is along that one way, and counts no time in any minimum but the start. A hop's end may fall further. A single hop may be undone, so these aren't the activation energies of diffusion. Climbing-image nudged elastic bands (NEBs) ran towards the likeliest neighbouring minima. A saddle was sought at each hump, and any that converged was relaxed down both sides, until saddles, or NEBs with no hump, joined the two ends, or a few rounds had run. The lowest hops found are given, with each sort of end in turn. Rates are from harmonic transition-state theory with quantum modes and no thermal expansion, times Skodje and Truhlar's tunnelling factor for a parabolic barrier. A prefactor is one saddle's rate divided by exp(−barrier/kT), so it includes the zero-point energy, which the barrier leaves out. Every method's rate has r²SCAN's prefactor, in which any other mode within 15 cm⁻¹ of zero counts as 15. The modes are the whole cell's, at the lower cutoff. Structures and charges are r²SCAN's. In, Ga and Zn count as bonded to O within 2.65, 2.35 and 2.5 Å, and to H within 2.45, 2.2 and 2.25. A bond to O is broken or made if it passes that by 0.15 Å on both sides. Coordinates are in Å from the O, the vacant site, the H or the middle of two H.", "film's_making": "The film is modelled by 8 cubic, periodic and stoichiometric cells of 180 atoms, with no surface and no hydrogen of their own. A learned potential cooled each from a melt, at 10 K/ps from 1,900 to 700 K, at no pressure. r²SCAN relaxed the cells to zero pressure, though a cube keeps a shear stress of about 1 GPa, and aged them: it put a vacancy (neutral, and +2) or a proton at each O, or a hydride beside each metal atom, relaxed, undid that and relaxed again, and kept any form that was over 0.04 eV lower with no O–O or metal–metal bond. A wider search can still find lower ones. A sputtered or ALD film isn't made so, and its structure may differ.", "known_errors": "At 34 sites r²SCAN's search was repeated with twice the effort and another seed. Of their 50 lowest barriers, 37 stayed within 0.05 eV. The rest moved by a median of 24%, and three several-fold, mostly as the defect began in another form. At the full cutoff and with opposite finite differences, 12 hops' r²SCAN prefactors moved by 0.08 of a decade (root mean square; 20%), but the harmonic approximation itself wasn't tested. Converged again in cells eight times as large, in r²SCAN at the lower cutoff, 61 barriers moved by 0.10 eV (root mean square; 12% of their mean), and most where the defect rearranges the film widely. Nine more had saddles whose filled level lay over r²SCAN's conduction edge or within 0.3 eV of it, and at least four of those ionised. Even with their electrons kept at the defect, the nine fell by 25% on average (17% in HSE06 at those structures), and two by over 75%. At the same structures, 31 r²SCAN barriers differed in VASP by 0.05 eV (root mean square; 6%). Against the RPA at the same structures, 36 barriers of defects with H were on average 12% lower in r²SCAN, and 7 to 8% in HSE06 and DD-PBE0, while HISS's scattered by 12%. For 24 of bare vacancies, the root mean square difference was 5% in HSE06 and DD-PBE0, 10% in r²SCAN and 14% in HISS. ", "lab_check": "We found no measurement of single hops in a film, or of H⁻'s, so only H⁺'s long-range diffusion was tested. For H⁺ in crystalline In₂O₃, HSE06's diffusivity at 450 °C was 6 times the measured one, within our bar of 30 times, but its activation energy was 44% (0.21 eV) too high, which misses our bar of 25%. In amorphous InGaZnO₄, HSE06's diffusivity (a geometric mean of eight cells) was off from four measured ones by a factor of 12 (from the logarithms' root mean square), within the bar of 30, being about 12 times too low at 100 °C and 19 times too high at 400. Its activation energy was 54% (0.44 eV) over the slope through those four, which misses the bar of 25%, and the other methods' were 46 to 68% over. The search was widened after the first comparison, in which HSE06 had a factor of 14 and 61%. The four are from one study, by way of a later paper's figure, of films rich in H whose ratio we took to be 1:1:1, and don't lie on one line: deuterium's slope up to 200 °C is 0.89 eV, and H's from 300 °C is 1.29. In crystalline ZnO, where we set no bar as measured slopes disagree, HSE06's diffusivity at 300 °C was about 85 times two measured ones, which traps may lower. Models of films' anneals and transistors' drift that were built on like calculations have missed their tests against measurements.", "cell": {"atoms": "In36 Ga36 O108", "side_Å": 13.23, "film's_density_g/cm³": 6.02}, "site": "cell 6, site 76, an O that was chosen at random, apart from its cell's others", "charges": [{"charge": "+1", "start": {"hydrogen_is": "a hydroxyl", "hydrogen": [{"nearest_O_Å": 0.966, "next_O_Å": 2.39, "between_those_O_Å": 2.81, "nearest_O's_metals": "Ga at 1.90 Å (5 O), In at 2.08 Å (5 O)", "Bader_charge_e": 0.6}]}, "search": "18 relaxations at neighbouring places, 36 NEBs and 38 saddles, after pooling with another search in this cell", "hops": [{"hop": "the proton moves to another O", "saddles_on_the_way": 1, "H_moves_Å": [1.35], "film's_change": {"furthest_move": "Ga by 0.45 Å", "bonds_broken": "1 Ga–O", "bonds_made": "1 Ga–O"}, "saddle": {"its_unstable_mode_moves_most": "H", "hydrogen": [{"nearest_O_Å": 1.223, "next_O_Å": 1.23, "between_those_O_Å": 2.42, "nearest_O's_metals": "Ga at 1.92 Å (5 O), In at 2.03 Å (4 O)", "Bader_charge_e": 0.63}], "atoms_within_3.5_Å_of_the_moving_H_xyz": "H 0.00 0.00 0.00; O -0.30 -1.11 -0.43; O 0.13 1.22 0.09; In -1.53 -0.16 -1.74; Ga 0.45 2.40 -1.37; O 2.13 -0.79 1.79; Ga -0.53 2.56 1.30; O 2.64 -0.96 -1.05; Ga -1.15 -2.80 -0.14; Ga 0.87 -0.21 2.96; O -0.63 1.49 -2.67; O -0.24 1.27 2.85; Ga 3.14 0.01 0.44; O -3.20 0.55 -0.76; Ga 2.11 -2.63 -0.43", "imaginary_wavenumber_cm⁻¹": 971}, "end": {"hydrogen_is": "a hydroxyl", "hydrogen": [{"nearest_O_Å": 0.967, "next_O_Å": 2.23, "between_those_O_Å": 2.78, "nearest_O's_metals": "Ga at 1.92 Å (5 O), In at 2.27 Å (5 O)", "Bader_charge_e": 0.58}]}, "end_over_the_start_eV": {"r²SCAN": 0.14, "HSE06": 0.18, "DD-PBE0": 0.2, "HISS": 0.25, "HSE06, relaxed": 0.19}, "barrier_eV": {"r²SCAN": 0.51, "HSE06": 0.56, "DD-PBE0": 0.59, "HISS": 0.69, "HSE06, relaxed": 0.55}, "barrier's_range_across_methods": {"eV": 0.17, "percent_of_their_mean": 30}, "zero-point_change_eV": -0.14, "rates": {"100 °C": {"prefactor_THz": 3800.0, "log10_of_the_rate_per_second": {"r²SCAN": 8.7, "HSE06": 8.1, "DD-PBE0": 7.7, "HISS": 6.3, "HSE06, relaxed": 8.1}, "range_in_decades": 2.4, "H's_rate_over_D's": 5.3}, "250 °C": {"prefactor_THz": 910.0, "log10_of_the_rate_per_second": {"r²SCAN": 10.0, "HSE06": 9.6, "DD-PBE0": 9.3, "HISS": 8.3, "HSE06, relaxed": 9.6}, "range_in_decades": 1.7, "H's_rate_over_D's": 3.2}, "400 °C": {"prefactor_THz": 440.0, "log10_of_the_rate_per_second": {"r²SCAN": 10.8, "HSE06": 10.5, "DD-PBE0": 10.3, "HISS": 9.5, "HSE06, relaxed": 10.5}, "range_in_decades": 1.3, "H's_rate_over_D's": 2.5}}}, {"hop": "the proton moves to another O", "saddles_on_the_way": 2, "at_the_highest": "a rearrangement on the way", "H_moves_Å": [2.68], "film's_change": {"furthest_move": "Ga by 1.26 Å", "move_over_0.5_Å": "1 Ga, 1 O and 1 In", "bonds_broken": "3 In–O and 1 Ga–O", "bonds_made": "1 In–O and 1 Ga–O"}, "saddle": {"its_unstable_mode_moves_most": "Ga", "hydrogen": [{"nearest_O_Å": 1.0, "next_O_Å": 1.7, "between_those_O_Å": 2.69, "nearest_O's_metals": "Ga at 1.98 Å (5 O), In at 2.22 Å (5 O)", "Bader_charge_e": 0.6}], "moving_O's_metals": "Ga at 1.98 Å (5 O), In at 2.22 Å (5 O)", "atoms_within_3.5_Å_of_the_moving_O_xyz": "O 0.00 0.00 0.00; H -0.80 0.20 0.57; Ga -0.54 -1.85 -0.45; In -0.52 1.28 -1.74; Ga 1.26 0.69 2.04; O -2.15 0.28 1.59; O -2.27 -1.25 -0.79; O 1.39 -2.33 0.11; O 0.69 2.60 -0.59; O -0.96 -2.55 1.31; O -2.44 1.62 -1.01; O 0.54 -0.66 2.98; O 2.84 0.26 1.35; O 0.43 2.28 2.29; Ga -3.25 0.23 -0.08; Ga 2.91 -1.62 -0.77", "imaginary_wavenumber_cm⁻¹": 119}, "end": {"hydrogen_is": "a hydroxyl", "hydrogen": [{"nearest_O_Å": 0.989, "next_O_Å": 1.75, "between_those_O_Å": 2.73, "nearest_O's_metals": "Ga at 1.96 Å (4 O), Ga at 2.05 Å (5 O)", "Bader_charge_e": 0.59}]}, "end_over_the_start_eV": {"r²SCAN": 0.38, "HSE06": 0.51, "DD-PBE0": 0.55, "HISS": 0.7, "HSE06, relaxed": 0.5}, "barrier_eV": {"r²SCAN": 0.69, "HSE06": 0.79, "DD-PBE0": 0.82, "HISS": 0.97, "HSE06, relaxed": 0.78}, "barrier's_range_across_methods": {"eV": 0.28, "percent_of_their_mean": 35}, "zero-point_change_eV": -0.03, "rates": {"100 °C": {"prefactor_THz": 5.8, "log10_of_the_rate_per_second": {"r²SCAN": 3.5, "HSE06": 2.1, "DD-PBE0": 1.7, "HISS": -0.3, "HSE06, relaxed": 2.3}, "range_in_decades": 3.8, "H's_rate_over_D's": 1.0}, "250 °C": {"prefactor_THz": 4.8, "log10_of_the_rate_per_second": {"r²SCAN": 6.1, "HSE06": 5.1, "DD-PBE0": 4.8, "HISS": 3.4, "HSE06, relaxed": 5.2}, "range_in_decades": 2.7, "H's_rate_over_D's": 1.1}, "400 °C": {"prefactor_THz": 4.2, "log10_of_the_rate_per_second": {"r²SCAN": 7.5, "HSE06": 6.7, "DD-PBE0": 6.5, "HISS": 5.4, "HSE06, relaxed": 6.8}, "range_in_decades": 2.1, "H's_rate_over_D's": 1.1}}}, {"hop": "the proton moves to another O", "saddles_on_the_way": 2, "H_moves_Å": [1.47], "film's_change": {"furthest_move": "Ga by 1.38 Å", "move_over_0.5_Å": "1 Ga, 1 O and 1 In", "bonds_broken": "1 In–O and 1 Ga–O", "bonds_made": "1 In–O and 1 Ga–O"}, "saddle": {"its_unstable_mode_moves_most": "H", "hydrogen": [{"nearest_O_Å": 1.154, "next_O_Å": 1.32, "between_those_O_Å": 2.48, "nearest_O's_metals": "Ga at 2.01 Å (5 O), Ga at 2.03 Å (4 O), In at 2.21 Å (5 O)", "Bader_charge_e": 0.61}], "atoms_within_3.5_Å_of_the_moving_H_xyz": "H 0.00 0.00 0.00; O -1.06 -0.07 0.45; O 1.24 0.02 -0.45; Ga 1.51 -1.77 -0.11; Ga -0.52 0.51 2.31; Ga 2.25 1.00 0.80; In -2.03 1.22 -1.06; O -0.05 -2.49 0.82; O 1.30 0.34 2.26; O -0.82 2.55 0.11; Ga -1.94 -1.87 0.23", "imaginary_wavenumber_cm⁻¹": 487}, "end": {"hydrogen_is": "a hydroxyl", "hydrogen": [{"nearest_O_Å": 0.976, "next_O_Å": 2.09, "between_those_O_Å": 2.92, "nearest_O's_metals": "Ga at 1.91 Å (4 O), Ga at 1.97 Å (4 O)", "Bader_charge_e": 0.59}]}, "end_over_the_start_eV": {"r²SCAN": 0.48, "HSE06": 0.62, "DD-PBE0": 0.66, "HISS": 0.84, "HSE06, relaxed": 0.6}, "barrier_eV": {"r²SCAN": 0.79, "HSE06": 0.92, "DD-PBE0": 0.97, "HISS": 1.19, "HSE06, relaxed": 0.9}, "barrier's_range_across_methods": {"eV": 0.4, "percent_of_their_mean": 42}, "zero-point_change_eV": -0.15, "other_saddles_that_slow_it": [{"over_r²SCAN's_highest_eV": {"r²SCAN": -0.1, "HSE06": -0.14, "DD-PBE0": -0.17, "HISS": -0.28}, "imaginary_wavenumber_cm⁻¹": 90, "zero-point_change_eV": -0.02, "prefactor_THz": {"100 °C": 6.6, "250 °C": 6.1, "400 °C": 5.8}}], "rates": {"100 °C": {"prefactor_THz": 1400.0, "log10_of_the_rate_per_second": {"r²SCAN": 3.4, "HSE06": 2.2, "DD-PBE0": 1.8, "HISS": -0.9, "HSE06, relaxed": 2.5}, "range_in_decades": 4.4, "H's_rate_over_D's": 1.1}, "250 °C": {"prefactor_THz": 440.0, "log10_of_the_rate_per_second": {"r²SCAN": 6.1, "HSE06": 5.2, "DD-PBE0": 4.9, "HISS": 3.1, "HSE06, relaxed": 5.4}, "range_in_decades": 2.9, "H's_rate_over_D's": 1.1}, "400 °C": {"prefactor_THz": 240.0, "log10_of_the_rate_per_second": {"r²SCAN": 7.5, "HSE06": 6.8, "DD-PBE0": 6.6, "HISS": 5.4, "HSE06, relaxed": 7.0}, "range_in_decades": 2.2, "H's_rate_over_D's": 1.1}}, "notes": ["Its rates, and H's over D's (in r²SCAN), count the other saddle given too, while the barrier and the prefactor beside them are those of r²SCAN's highest alone. A height over it is from single points at both saddles, as the search left them, with spin tested only at a narrow gap. Relaxed HSE06 takes HSE06's."]}, {"hop": "the proton moves to another O", "saddles_on_the_way": 2, "H_moves_Å": [3.59], "film's_change": {"furthest_move": "Ga by 0.46 Å", "bonds_made": "1 Ga–O"}, "saddle": {"its_unstable_mode_moves_most": "H", "hydrogen": [{"nearest_O_Å": 1.202, "next_O_Å": 1.31, "between_those_O_Å": 2.37, "nearest_O's_metals": "Ga at 1.97 Å (5 O), In at 2.10 Å (5 O), In at 2.20 Å (6 O)", "Bader_charge_e": 0.61}], "atoms_within_3.5_Å_of_the_moving_H_xyz": "H 0.00 0.00 0.00; O -0.46 -1.10 0.14; O 0.32 1.07 0.69; Ga -0.80 -0.10 1.80; O 2.49 -0.89 -0.07; O 1.03 -0.70 2.38; Ga 2.32 0.33 1.33; In 1.19 -2.40 0.82; O -1.82 1.79 -1.27; O -2.45 0.58 1.46; In -0.75 2.83 0.32; In -1.97 -2.22 -0.79; O 1.31 -0.72 -2.88", "imaginary_wavenumber_cm⁻¹": 1258}, "end": {"hydrogen_is": "a hydroxyl", "hydrogen": [{"nearest_O_Å": 0.973, "next_O_Å": 2.47, "between_those_O_Å": 2.92, "nearest_O's_metals": "Ga at 2.02 Å (5 O), In at 2.14 Å (5 O), In at 2.28 Å (6 O)", "Bader_charge_e": 0.61}]}, "end_over_the_start_eV": {"r²SCAN": 0.29, "HSE06": 0.37, "DD-PBE0": 0.4, "HISS": 0.53, "HSE06, relaxed": 0.36}, "barrier_eV": {"r²SCAN": 0.91, "HSE06": 1.03, "DD-PBE0": 1.07, "HISS": 1.29, "HSE06, relaxed": 1.01}, "barrier's_range_across_methods": {"eV": 0.37, "percent_of_their_mean": 35}, "zero-point_change_eV": -0.16, "rates": {"100 °C": {"prefactor_THz": 6400.0, "log10_of_the_rate_per_second": {"r²SCAN": 3.5, "HSE06": 2.0, "DD-PBE0": 1.3, "HISS": -1.6, "HSE06, relaxed": 2.1}, "range_in_decades": 5.1, "H's_rate_over_D's": 6.9}, "250 °C": {"prefactor_THz": 1000.0, "log10_of_the_rate_per_second": {"r²SCAN": 6.2, "HSE06": 5.1, "DD-PBE0": 4.7, "HISS": 2.6, "HSE06, relaxed": 5.2}, "range_in_decades": 3.6, "H's_rate_over_D's": 3.4}, "400 °C": {"prefactor_THz": 430.0, "log10_of_the_rate_per_second": {"r²SCAN": 7.8, "HSE06": 7.0, "DD-PBE0": 6.6, "HISS": 5.0, "HSE06, relaxed": 7.1}, "range_in_decades": 2.8, "H's_rate_over_D's": 2.6}}}]}, {"charge": "−1", "start": {"hydrogen_is": "H on metal", "hydrogen": [{"nearest_O_Å": 2.648, "its_metals": "In at 1.76 Å (5 O)", "Bader_charge_e": -0.37}]}, "search": "22 relaxations at neighbouring places, 13 NEBs and 18 saddles", "ionising": "It can give electrons to the conduction band, as it becomes a hydroxyl. In r²SCAN the lowest such way found has its top 0.73 eV over the start. That is only an upper bound, and has no rate, since the band lies well over its true edge at this k-point.", "hops": [{"hop": "H moves among the metals", "saddles_on_the_way": 1, "H_moves_Å": [1.81], "film's_change": {"furthest_move": "O by 0.46 Å"}, "saddle": {"its_unstable_mode_moves_most": "H", "hydrogen": [{"nearest_O_Å": 2.4, "its_metals": "Ga at 2.03 Å (4 O), In at 2.29 Å (5 O)", "Bader_charge_e": -0.46}], "atoms_within_3.5_Å_of_the_moving_H_xyz": "H 0.00 0.00 0.00; Ga 0.76 -0.49 -1.82; In -1.63 1.12 1.15; O -0.43 0.91 -2.18; O 1.99 0.15 1.70; O -2.87 0.16 -0.43; O 0.17 -2.25 -1.94; O -1.15 2.77 -0.14; O -1.17 0.00 2.89; O 2.50 -1.27 -1.38; O 1.47 -2.63 0.87; Ga -2.28 0.55 -2.11; Ga 1.49 -1.52 2.33; In 0.57 2.70 -1.55; O 2.64 1.69 -0.92; In 3.40 -0.09 0.06; O -1.57 -2.79 1.19", "imaginary_wavenumber_cm⁻¹": 551}, "end": {"hydrogen_is": "H on metal", "hydrogen": [{"nearest_O_Å": 2.337, "its_metals": "Ga at 1.57 Å (4 O), In at 2.38 Å (5 O)", "Bader_charge_e": -0.42}]}, "end_over_the_start_eV": {"r²SCAN": 0.14, "HSE06": 0.19, "DD-PBE0": 0.19, "HISS": 0.23, "HSE06, relaxed": 0.19}, "barrier_eV": {"r²SCAN": 0.61, "HSE06": 0.73, "DD-PBE0": 0.76, "HISS": 0.91, "HSE06, relaxed": 0.73}, "barrier's_range_across_methods": {"eV": 0.29, "percent_of_their_mean": 39}, "zero-point_change_eV": -0.09, "rates": {"100 °C": {"prefactor_THz": 120.0, "log10_of_the_rate_per_second": {"r²SCAN": 5.8, "HSE06": 4.2, "DD-PBE0": 3.8, "HISS": 1.8, "HSE06, relaxed": 4.1}, "range_in_decades": 4.0, "H's_rate_over_D's": 2.1}, "250 °C": {"prefactor_THz": 60.0, "log10_of_the_rate_per_second": {"r²SCAN": 7.9, "HSE06": 6.7, "DD-PBE0": 6.5, "HISS": 5.1, "HSE06, relaxed": 6.7}, "range_in_decades": 2.8, "H's_rate_over_D's": 1.7}, "400 °C": {"prefactor_THz": 45.0, "log10_of_the_rate_per_second": {"r²SCAN": 9.1, "HSE06": 8.2, "DD-PBE0": 8.0, "HISS": 6.9, "HSE06, relaxed": 8.2}, "range_in_decades": 2.2, "H's_rate_over_D's": 1.5}}}, {"hop": "H moves among the metals", "saddles_on_the_way": 1, "H_moves_Å": [2.24], "film's_change": {"furthest_move": "O by 1.60 Å", "move_over_0.5_Å": "3 O and 1 In", "bonds_broken": "2 In–O", "bonds_made": "2 In–O"}, "saddle": {"its_unstable_mode_moves_most": "In", "hydrogen": [{"nearest_O_Å": 2.251, "its_metals": "In at 1.76 Å (4 O), Ga at 1.93 Å (4 O)", "Bader_charge_e": -0.41}], "moving_O's_metals": "Ga at 1.87 Å (4 O), In at 2.02 Å (5 O), In at 2.06 Å (6 O)", "atoms_within_3.5_Å_of_the_moving_O_xyz": "O 0.00 0.00 0.00; Ga -0.41 1.00 1.53; In 0.10 -1.96 0.47; In 0.09 0.31 -2.03; O -1.36 -0.45 2.15; O 1.14 -1.64 -1.80; O 1.52 1.32 1.82; O 1.04 2.19 -1.34; Ga 2.59 -0.01 1.17; O 1.99 -1.74 1.33; O -1.29 2.55 0.86; O -1.40 1.95 -2.05; Ga -0.29 3.21 -0.58; O -1.64 -0.88 -2.73; O 3.36 0.49 -0.45; O -1.28 -3.14 -0.72; O -3.42 0.09 -0.62", "imaginary_wavenumber_cm⁻¹": 80}, "end": {"hydrogen_is": "H on metal", "hydrogen": [{"nearest_O_Å": 2.29, "its_metals": "In at 1.81 Å (4 O), Ga at 1.90 Å (4 O)", "Bader_charge_e": -0.44}]}, "end_over_the_start_eV": {"r²SCAN": 0.59, "HSE06": 0.68, "DD-PBE0": 0.7, "HISS": 0.85, "HSE06, relaxed": 0.68}, "barrier_eV": {"r²SCAN": 0.82, "HSE06": 0.91, "DD-PBE0": 0.93, "HISS": 1.07}, "barrier's_range_across_methods": {"eV": 0.25, "percent_of_their_mean": 27}, "zero-point_change_eV": -0.03, "rates": {"100 °C": {"prefactor_THz": 20.0, "log10_of_the_rate_per_second": {"r²SCAN": 2.3, "HSE06": 1.1, "DD-PBE0": 0.7, "HISS": -1.1}, "range_in_decades": 3.4, "H's_rate_over_D's": 1.0}, "250 °C": {"prefactor_THz": 18.0, "log10_of_the_rate_per_second": {"r²SCAN": 5.4, "HSE06": 4.5, "DD-PBE0": 4.3, "HISS": 3.0}, "range_in_decades": 2.5, "H's_rate_over_D's": 1.0}, "400 °C": {"prefactor_THz": 18.0, "log10_of_the_rate_per_second": {"r²SCAN": 7.1, "HSE06": 6.5, "DD-PBE0": 6.3, "HISS": 5.2}, "range_in_decades": 1.9, "H's_rate_over_D's": 1.0}}, "notes": ["At the saddle, relaxing in HSE06 led to another structure, with a move of 1.2 Å, so that has no value."]}]}], "note_on_the_runs": "A run of rough relaxations has up to four, with the time of all and the steps of the longest.", "run_times": ["rough r²SCAN relaxations of a search, in our DFT code, 11 runs (181 atoms): 165 to 658 s each on 8 vCPUs (AMD EPYC).", "rough r²SCAN bands, with their saddles and descents, in our DFT code, 49 runs (181 atoms): 146 to 2,754 s each on 8 vCPUs (AMD EPYC, Intel Xeon).", "a rough r²SCAN saddle and its descents, in our DFT code (181 atoms): 709 s on 4 vCPUs (AMD EPYC 9755).", "r²SCAN saddle search and single point, in our DFT code, 7 runs (181 atoms): 239 to 426 s each on 8 vCPUs (AMD EPYC, Intel Xeon).", "single points in HSE06, DD-PBE0, HISS, with the search for lower states, in our DFT code, 3 runs (181 atoms): 39 to 47 s each on one H100.", "HSE06 saddle search and single point, in our DFT code (181 atoms): 31 s on one H100.", "r²SCAN relaxation and single point, in our DFT code, 6 runs (181 atoms): 268 to 685 s each on 8 vCPUs (AMD EPYC, Intel Xeon).", "HSE06 relaxation and single point, in our DFT code (181 atoms): 30 s on one H100.", "the whole cell's rough r²SCAN force constants, by finite differences, in our DFT code, 7 runs (181 atoms): 187 to 239 s each on one H200.", "the whole cell's rough r²SCAN force constants, by finite differences, in our DFT code, 3 runs (181 atoms): 214 to 258 s each on one H100.", "single points in HSE06, DD-PBE0, HISS, with the search for lower states, in our DFT code, 9 runs (181 atoms): 38 to 50 s each on one H200.", "HSE06 saddle search and single point, in our DFT code, 5 runs (181 atoms): 29 to 54 s each on one H200.", "HSE06 relaxation and single point, in our DFT code, 5 runs (181 atoms): 21 to 22 s each on one H200.", "single points in r²SCAN, HSE06, DD-PBE0, HISS, with the search for lower states, in our DFT code, 4 runs (181 atoms): 42 to 60 s each on one H100."]}